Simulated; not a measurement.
{"formula": "La3Pd4Cu2", "space_group": "C2/m", "property": "plasma frequency and Fermi velocity", "method": {"name": "r²SCAN", "program": "The DFT code and BoltzTraP2 26.3.1", "known_error": "In our tests on 28 metals, its plasma frequencies missed the measured ones by 13% in the median and were mostly too high, most of all in the magnets Fe and FeSn, at 1.7 and 2.6 times the measured."}, "notes": ["BoltzTraP2 interpolated the bands from 6697 irreducible k-points. The sums over the Fermi surface are at 300 K, without spin–orbit coupling. The plasma frequency is Drude's, unscreened. All electrons are taken to have one mean free path λ, which isn't calculated. Correlations that make electrons heavier are left out."], "structure": {"cell": {"a": 10.965, "b": 4.393, "c": 8.66, "beta": 109.12}, "sites": [["La", "2a", 0, 0, 0], ["La", "4i", 0.3342, 0, 0.3302], ["Pd", "4i", 0.0607, 0, 0.3862], ["Pd", "4i", 0.2854, 0, 0.9337], ["Cu", "4i", 0.3882, 0, 0.7161]], "relaxed_in": "r²SCAN", "starting_structure": "a calculated one from the Alexandria database"}, "values": {"plasma_frequency_eV": 3.37, "rms_fermi_velocity_1e5_m_per_s": 5.05, "resistivity_times_mean_free_path_1e-16_ohm_m2": 23.0, "lowest_plasma_frequency_eV": 2.82, "highest_plasma_frequency_eV": 3.63, "resistivity_times_mean_free_path_along_best_axis_1e-16_ohm_m2": 19.5, "resistivity_times_mean_free_path_along_worst_axis_1e-16_ohm_m2": 35.8}, "ground_state": {"method": "r²SCAN", "program": "dft", "energy_above_hull_meV_per_atom": 31, "magnetic_order": "none"}, "notes_on_the_results": {"notes": ["The plasma frequency is 3.63 eV at 14° from [10−1], 3.61 along b and 2.82 along [101], with a root mean square of 3.37. On their own k-mesh, these sums have 0.37 states per eV and atom at the Fermi level.", "The resistivity times λ is 35.8 × 10⁻¹⁶ Ω m² along [101] and 19.5 across that direction, with a harmonic mean of 23.0."]}, "run_times": {"this_property": ["r²SCAN single point with band energies, 17 runs (9 atoms, 240 k-points): from 16 s (bands at 128 k-points) to 42 s (bands at 957 k-points) on 16 vCPUs (AMD EPYC), summing to 8.7 min.", "BoltzTraP2, band interpolation and Boltzmann transport, 4 runs (9 atoms, 6 bands): from 3 s (128 irreducible k-points) to 26 s (2,341 irreducible k-points) on 4 vCPUs (AMD EPYC), summing to 39 s.", "BoltzTraP2, band interpolation and Boltzmann transport (9 atoms, 6 bands, 6,697 irreducible k-points): 1.9 min on 32 vCPUs (AMD EPYC).", "Together these used 3.4 vCPU-hours."]}}